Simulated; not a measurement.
{"formula": "KBa2NpO5", "space_group": "Immm", "property": "magnetic ground state among collinear orders", "method": {"name": "r²SCAN+U (U = 1 eV on Np)", "program": "dft", "known_error": "Our tests don't give its error for the magnetic order of a compound of Np or Pu, and it can choose the wrong order, or give one to a crystal that really has none."}, "notes": ["The moments are spins alone, and a site's is that within a sphere whose radius is about 0.4 of its atom's shortest bond.", "A label such as O2 counts that element's sites, in the structure's order.", "The values with spin–orbit coupling rest on a further run, with no atom moved and the spins started along c. All the others leave it out. A small change in an actinide's spin doesn't show that the coupling matters little.", "The moments on neptunium are the spins alone, without the orbital moment, which opposes the spin and is usually as large or larger. The real moments on neptunium, and their order, may be quite different, or they may vanish.", "With spin–orbit coupling a gap in r²SCAN+U is usually too narrow, so it needn't be nearer the real one than the gap without."], "caution": "Some of these results are doubtful; see the notes after them.", "structure": {"cell": {"a": 4.407, "b": 6.486, "c": 12.348}, "sites": [["K", "2a", 0, 0, 0], ["Ba", "4j", 0.5, 0, 0.2771], ["Np", "2c", 0.5, 0.5, 0], ["O", "2d", 0.5, 0, 0.5], ["O", "8l", 0, 0.2177, 0.3709]], "relaxed_in": "r²SCAN+U (U = 1 eV on Np)", "starting_structure": "a calculated one from the Alexandria database"}, "values": {"magnetic_order": "antiferromagnetic", "kind_of_order_is_decided_in_this_method": true, "net_moment_μB_per_formula_unit": 0.0, "site_moments_μB": {"Np": [1.84, -1.84], "O2": [0.06, -0.06]}, "with_spin_orbit": {"sizes_of_spin_moments_μB": {"Np": 1.72}}, "without_it_on_the_same_k_points": {"sizes_of_spin_moments_μB": {"Np": 1.84}}, "list_of_orders": [{"order": "the ground state's order (spins opposed in all of the Np–Np pairs at 4.41 Å, none at 6.49 Å and half at 7.31 Å)", "energy_meV_per_magnetic_atom": -4.2}, {"order": "spins opposed in all of the Np–Np pairs at 4.41 Å, all at 6.49 Å and half at 7.31 Å", "energy_meV_per_magnetic_atom": -4.2}, {"order": "spins opposed in none of the Np–Np pairs at 4.41 Å, none at 6.49 Å and all at 7.31 Å", "energy_meV_per_magnetic_atom": -0.2}, {"order": "spins opposed in none of the Np–Np pairs at 4.41 Å, all at 6.49 Å and half at 7.31 Å", "energy_meV_per_magnetic_atom": -0.1}, {"order": "parallel spins", "energy_meV_per_magnetic_atom": 0}]}, "ground_state": {"method": "r²SCAN+U", "program": "dft", "energy_above_hull_meV_per_atom": 43}, "notes_on_the_results": {"notes": ["By their coarse meshes of k-points, the list's energies can be several meV off.", "Spins are opposed in all of the Np–Np pairs at 4.41 Å. The spins form alternating (101) layers, 4.2 Å apart. The pairs that O bridges at over 140° are Np–O–Np at 4.41 Å (180°), all opposed.", "This is the lowest state found from six collinear starts. The list's distances and energies, per Np, are from rougher runs with fewer k-points, on the structure relaxed from parallel spins. With the full k-points, and relaxed only where that promised a gain, this state lies 4.2 meV per Np below parallel spins. Relaxing this order promised next to no gain, so its structure is the one to which the parallel start relaxed. The list leaves out the state without moments, which lies at +676.", "The electrons with a U may settle in several states, and this is the lowest that a search found in this cell."]}}